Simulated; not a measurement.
{"formula": "Fe4Al13", "space_group": "C2/m", "property": "relaxed structure and ground state", "method": {"name": "AM05", "program": "VASP 6.6.1", "in_general": "The crystal is relaxed with density functional theory in VASP, a plane-wave PAW code, using AM05, a GGA functional, with spin. DFT starts from a learned potential's guess (PET-MAD or PET-OMat) where that lies near the starting structure, and from the starting structure too where the guess goes far. A few collinear magnetic orders are tried wherever a moment survives, and the relaxation keeps the starting symmetry unless such an order lowers it. All this is at 0 K, for perfectly ordered crystals, without zero-point energy, spin–orbit coupling, a Hubbard U or long-range dispersion forces. VASP gives the energies, forces and stresses, and our own optimiser moves the atoms and the cell, with the stress corrected for the finite cutoff."}, "values": {"volume_Å3_per_atom": 14.02, "density_g_per_cm3": 4.0, "formation_energy_eV_per_atom": -0.321, "band_gap_eV": 0.0, "magnetic_order": "none"}, "structure": {"cell": {"a": 15.319, "b": 7.947, "c": 12.324, "beta": 107.67}, "sites": [["Fe", "4i", 0.0977, 0, 0.5152], ["Fe", "4i", 0.0986, 0, 0.876], ["Fe", "4i", 0.4096, 0, 0.5127], ["Fe", "4i", 0.4151, 0, 0.117], ["Fe", "8j", 0.1805, 0.295, 0.2224], ["Al", "2a", 0, 0, 0], ["Al", "4h", 0, 0.2498, 0.5], ["Al", "4i", 0.021, 0, 0.6699], ["Al", "4i", 0.1766, 0, 0.219], ["Al", "4i", 0.1946, 0, 0.7274], ["Al", "4i", 0.2596, 0, 0.5413], ["Al", "4i", 0.2633, 0, 0.9628], ["Al", "4i", 0.413, 0, 0.7122], ["Al", "4i", 0.4264, 0, 0.9198], ["Al", "4i", 0.4353, 0, 0.3271], ["Al", "8j", 0.0079, 0.2331, 0.1698], ["Al", "8j", 0.1322, 0.2112, 0.3905], ["Al", "8j", 0.1371, 0.2178, 0.0221], ["Al", "8j", 0.178, 0.2815, 0.8344], ["Al", "8j", 0.1855, 0.2837, 0.6107]], "relaxed_in": "AM05", "starting_structure": "a calculated one from the Materials Project", "before_relaxation": {"space_group": "C2/m", "cell": {"a": 15.302, "b": 7.987, "c": 12.301, "beta": 107.75}, "sites": [["Fe", "4i", 0.0967, 0, 0.5145], ["Fe", "4i", 0.0979, 0, 0.8763], ["Fe", "4i", 0.4092, 0, 0.5121], ["Fe", "4i", 0.4154, 0, 0.118], ["Fe", "8j", 0.1806, 0.2944, 0.2231], ["Al", "2a", 0, 0, 0], ["Al", "4h", 0, 0.251, 0.5], ["Al", "4i", 0.0206, 0, 0.6709], ["Al", "4i", 0.1748, 0, 0.2184], ["Al", "4i", 0.1942, 0, 0.7283], ["Al", "4i", 0.2599, 0, 0.544], ["Al", "4i", 0.263, 0, 0.9627], ["Al", "4i", 0.4147, 0, 0.7135], ["Al", "4i", 0.426, 0, 0.9202], ["Al", "4i", 0.434, 0, 0.3266], ["Al", "8j", 0.0072, 0.2342, 0.1689], ["Al", "8j", 0.1318, 0.2133, 0.3906], ["Al", "8j", 0.1376, 0.2186, 0.0223], ["Al", "8j", 0.1778, 0.2797, 0.8352], ["Al", "8j", 0.1853, 0.2827, 0.6111]]}}, "notes_on_the_results": {"notes": ["Relaxed Fe₄Al₁₃: space group C2/m, 51 atoms in the primitive cell, 14.02 Å³ per atom, 4.00 g/cm³", "Neighbours: Fe1 and Fe3 have 10 Al at 2.40 to 2.75 Å and 1 Fe at 2.88 to 2.90 Å. Fe2 has 10 Al at 2.42 to 2.67 Å. Fe4 has 11 Al at 2.44 to 2.83 Å. Fe5 has 9 Al at 2.35 to 2.58 Å. Al1 has 2 Fe at 2.45 Å and 8 Al (4 at 2.67 and 4 at 2.77 Å). Al2 has 4 Fe (2 at 2.45 and 2 at 2.46 Å) and 8 Al (4 at 2.77, 2 at 2.83 and 2 at 2.86 Å). Al3 has 3 Fe (1 at 2.45, 1 at 2.46 and 1 at 2.52 Å) and 7 Al at 2.54 to 2.84 Å. Al4, Al6 and Al7 have 2 Fe at 2.35 to 2.52 Å and 10 Al at 2.64 to 3.09 Å. Al5 has 4 Fe (2 at 2.44, 1 at 2.59 and 1 at 2.67 Å) and 7 Al at 2.54 to 2.77 Å. Al8 has 4 Fe (1 at 2.44, 2 at 2.46 and 1 at 2.83 Å) and 7 Al at 2.50 to 2.65 Å. Al9 has 4 Fe (1 at 2.49, 2 at 2.58 and 1 at 2.60 Å) and 7 Al at 2.50 to 2.72 Å. Al10 has 3 Fe (1 at 2.44, 1 at 2.51 and 1 at 2.59 Å) and 7 Al at 2.51 to 2.86 Å. Al11 has 3 Fe (1 at 2.42, 1 at 2.53 and 1 at 2.57 Å) and 9 Al at 2.65 to 3.09 Å. Al12, Al14 and Al15 have 3 Fe at 2.44 to 2.75 Å and 9 Al at 2.61 to 3.05 Å. Al13 has 3 Fe (1 at 2.43, 1 at 2.44 and 1 at 2.79 Å) and 9 Al at 2.62 to 3.07 Å.", "Formation energy: −0.321 eV per atom, from hcp Fe (space group P6_3/mmc, antiferromagnetic in AM05, unlike the real metal; AM05 puts this form 46 meV per atom lower than bcc Fe) and fcc Al (space group Fm-3m).", "Magnetism: no moments. No lower state came from starting with parallel or opposed spins.", "Band gap (AM05): none, so it is a metal. The density of states at the Fermi level, averaged over about 0.1 eV, is 0.33 per eV per atom."]}, "run_times": {"this_calculation": ["The learned potential PET-OMat, first guess at the structure, which DFT may not use (51 atoms): 12 s on 4 vCPUs (AMD EPYC).", "VASP, AM05 single point, 13 runs (51 atoms): from 8.1 min (15 k-points, spin-polarised, light settings) to 27 min (48 k-points, spin-polarised, light settings) on 32 vCPUs, summing to 3.3 h.", "The learned potential PET-OMat, finite-difference Hessian to precondition DFT's relaxation (51 atoms): 20 s on 4 vCPUs (Intel Xeon).", "VASP, AM05 relaxation (51 atoms, 30 k-points, 4 steps): 18 min on 32 vCPUs (Intel Xeon).", "VASP, AM05 single point with band energies (51 atoms, 72 k-points, bands at 77 k-points): 51 min on 32 vCPUs (AMD EPYC).", "Together these used 141 vCPU-hours."]}}